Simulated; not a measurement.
{"formula": "MgMn3TiO8", "space_group": "C2/m", "property": "magnetic ground state among collinear orders", "method": {"name": "r²SCAN+U (U = 1.7 eV on Mn and 1.4 eV on Ti)", "program": "dft", "known_error": "On oxides and halides with a U in our tests, it told rightly whether a magnet has a net moment or is an antiferromagnet in 158 of 184, missed measured ordered moments by 0.3 μB on average, and gave an order to 10 of 11 that really have none. Its competing phases and elements may have used any of our builds. Put on one zero, their energies agreed within 0.13 meV per atom in nine of ten, but about one magnetic run in fifty ended in another state."}, "notes": ["The moments are spins alone, and a site's is that within a sphere whose radius is about 0.4 of its atom's shortest bond.", "A label such as Mn1 counts that element's sites, in the structure's order.", "In our tests on oxides of divalent Mn or Ni, the gap in r²SCAN with a U was mostly too narrow, by up to 1.8 eV."], "caution": "Some of these results are doubtful; see the notes after them.", "structure": {"cell": {"a": 10.163, "b": 5.827, "c": 6.212, "beta": 124.22}, "sites": [["Mg", "2a", 0, 0, 0], ["Mn", "2d", 0, 0.5, 0.5], ["Mn", "4e", 0.25, 0.25, 0], ["Ti", "2b", 0, 0.5, 0], ["O", "4i", 0.2457, 0, 0.1953], ["O", "4i", 0.2637, 0, 0.8089], ["O", "8j", 0.0238, 0.2635, 0.8022]], "relaxed_in": "r²SCAN+U (U = 1.7 eV on Mn and 1.4 eV on Ti)", "starting_structure": "a calculated one from the Materials Project"}, "values": {"magnetic_order": "antiferromagnetic", "kind_of_order_is_decided_in_this_method": true, "net_moment_μB_per_formula_unit": 0.0, "site_moments_μB": {"Mn1": [4.26, -4.26], "Mn2": [2.65, -2.65], "O1": [0.05, -0.05], "O2": [0.03, -0.03]}, "list_of_orders": [{"order": "the ground state's order (spins opposed in none of the Mn2–Mn2 pairs at 2.92 Å, all of the Mn1–Mn2 pairs at 3.07 Å and all of the Mn2–Mn2 pairs at 5.08 Å)", "energy_meV_per_magnetic_atom": -10.3}, {"order": "spins opposed in none of the Mn2–Mn2 pairs at 2.92 Å, all of the Mn1–Mn2 pairs at 3.07 Å and none of the Mn2–Mn2 pairs at 5.08 Å", "energy_meV_per_magnetic_atom": -9.0}, {"order": "spins opposed in none of the Mn2–Mn2 pairs at 2.92 Å, half of the Mn1–Mn2 pairs at 3.07 Å and all of the Mn2–Mn2 pairs at 5.08 Å", "energy_meV_per_magnetic_atom": -6.6}, {"order": "parallel spins", "energy_meV_per_magnetic_atom": 0}, {"order": "spins opposed in all of the Mn2–Mn2 pairs at 2.92 Å, half of the Mn1–Mn2 pairs at 3.07 Å and none of the Mn2–Mn2 pairs at 5.08 Å", "energy_meV_per_magnetic_atom": 8.8}]}, "ground_state": {"method": "r²SCAN+U", "program": "dft", "energy_above_hull_meV_per_atom": 102}, "notes_on_the_results": {"notes": ["By their coarse meshes of k-points, the list's energies can be several meV off.", "Another structure of this formula, one from the Materials Project in space group Cm, lies 10 meV per atom below the crystal.", "Spins are parallel out to 2.91 Å, and opposed in all of the Mn1–Mn2 pairs at 3.06 Å.", "This is the lowest state found from ten collinear starts. The list's distances and energies, per Mn, are from rougher runs with fewer k-points, on the structure relaxed from parallel spins. With the two compared states relaxed and with the full k-points, this state lies 11.2 meV per Mn below parallel spins. In rougher runs, whose k-points may differ, another magnetic order lies only 1.3 meV per Mn above the one that is given, and has a gap in r²SCAN+U that is about 0.3 eV narrower. The list leaves out further states, from −5.7 up."]}}